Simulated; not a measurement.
{"formula": "Ta3Mo2Pt", "space_group": "P4/mmm", "property": "optical response and colour of a metal", "method": {"name": "r²SCAN", "program": "dft", "known_error": "In our tests on 21 metals, its reflectance near 633 nm missed the measured one by 4 percentage points in the median, but by 19 to 28 in copper, TiN and AuAl₂, and in an earlier test by 38 in VN."}, "notes": ["The spectrum is that of independent particles, without local fields or spin–orbit coupling. The free electrons' damping isn't calculated, but taken as 0.1 eV. The transitions between bands are smeared by 0.1 eV, and their lifetimes, which would smooth peaks and dips, are left out.", "A reflectance is a flat surface's at normal incidence, and the colour is that of its mirror reflection in daylight. They and ε are means over polarisations. The film is free-standing and has that mean ε, and the sunlight is AM1.5G. The sphere is far smaller than the wavelength, and a value for a range is a mean over photon energy.", "The lowest plasmon is taken as the first energy at which ε₁ rises through zero with an ε₂ under 2, or under 5 if that zero is sharp. The strongest peak of energy loss can lie far higher. Over 8 eV ε₁ often grazes zero, so the plasmon can be many eV wide, and another zero could have counted. Its energy hasn't been tested against measurement."], "values": {"unscreened_plasma_energy_of_free_electrons_eV": 4.65, "least_unscreened_plasma_energy_over_polarisations_eV": 4.59, "polarisation_of_plasmon_and_onset": "none, as they are those of the mean ε", "lowest_plasmon_eV": 15.08, "interband_onset_eV": null, "reflectance_percent": {"450 nm": 57, "550 nm": 64, "633 nm": 65, "650 nm": 64}, "permittivity_at_633_nm": {"ε1": 0.04, "ε2": 41}, "interband_ε2": {"0.5 eV": 64, "0.75 eV": 40, "1 eV": 42, "1.25 eV": 38, "1.5 eV": 41, "2 eV": 39, "3 eV": 16, "5 eV": 16}, "colour_CIELAB": {"L*": 84, "a*": -1, "b*": 6, "C*": 6}, "sunlight_absorbed_by_an_opaque_piece_percent": 38, "daylight_through_a_10_nm_film_percent": 12, "width_of_hyperbolic_range_eV": 0.0, "absorption_of_a_small_sphere_in_water_um2_per_um3": {"400 to 700 nm": 11, "700 to 1350 nm": 3.2}, "mean_interband_ε2_from_800_to_2500_nm": 42}, "structure": {"cell": {"a": 3.251, "c": 9.472}, "sites": [["Ta", "1a", 0, 0, 0], ["Ta", "2g", 0, 0, 0.3271], ["Mo", "2h", 0.5, 0.5, 0.1713], ["Pt", "1d", 0.5, 0.5, 0.5]], "relaxed_in": "r²SCAN", "starting_structure": "a calculated one from the Alexandria database"}, "ground_state": {"method": "r²SCAN", "program": "dft", "energy_above_hull_meV_per_atom": 45, "magnetic_order": "none"}, "notes_on_the_results": {"notes": ["The free electrons' plasma energy is 4.65 eV (4.6 across c and 4.8 along c). The mean ε₁ first rises through zero at 0.77 eV, but with an ε₂ of 44 that is too damped to count as a plasmon. The lowest zero that is sharp, or has little loss, is the plasmon at 15.08 eV.", "The mean ε₂ of the transitions between bands is already over 1 at 0.3 eV, the lowest energy that is looked at, so no onset is given. A clear window, in which it stays under 1 just above the plasmon, is looked for only where the plasmon lies under 5 eV.", "At 633 nm, by axis, ε is 4.2 + 42i across c and −8.3 + 39i along c. Depending on the polarisation, it reflects 63% across c and 67% along c, a contrast of 4 points.", "The absorption of a small sphere of it in water has no strong, clear peak between 0.5 and 5 eV, but rises to 34 μm² per μm³ by 5 eV. The sphere's plasmon needs ε₁ near −3.5 and a small ε₂.", "From 2.83 eV to 3.15 eV, ε₁ is negative for one polarisation and positive for another, and that is the widest of several such stretches. But to count as hyperbolic it has to be larger in size than ε₂ in both, and no such range is 0.05 eV wide. Within that stretch it comes nearest at 2.97 eV, where ε is −2.6 + 17i across c and 2.4 + 16i along c."]}, "run_times": {"this_property": ["r²SCAN single point with independent-particle optics (6 atoms, 588 k-points, 147-point k-mesh for the optics, 105 bands, k·p interpolation between the k-points): 1.9 min on 4 vCPUs (Intel Xeon)."]}}